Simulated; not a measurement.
{"formula": "C2H5ClN6PbS", "space_group": "P2_1/c", "property": "band gap under pressure", "method": {"name": "r²SCAN+rVV10, from cells of slightly less and more volume with the shape and atoms relaxed, at 0 K", "program": "dft", "known_error": "In our tests of r²SCAN on nine mostly stiff crystals without moments, the gap's dE/d ln V was on average 1.0 eV from the measured one and its dE/dP 7 meV per GPa, though a soft crystal's error per GPa can be many times that."}, "notes": ["Its molecules, chains or layers are only weakly bound to one another, so the modulus, and any slope per GPa, is rough.", "The slopes leave out spin–orbit coupling, which can change them.", "The remaining notes are on the crystal's structure and ground state.", "Without spin–orbit coupling, the gap in r²SCAN+rVV10 of a halide of Tl or Pb is typically about 10% too narrow.", "With spin–orbit coupling a gap in r²SCAN+rVV10 is usually too narrow, so it needn't be nearer the real one than the gap without."], "caution": "Some of these results are doubtful; see the notes after them.", "values": {"gap_slope_with_pressure_meV_per_GPa": 0.1, "gap_slope_with_log_volume_eV": 0.0, "least_direct_gap_slope_with_log_volume_eV": -0.03, "hydrostatic_bulk_modulus_GPa": 25.1}, "structure": {"cell": {"a": 9.494, "b": 11.341, "c": 7.449, "beta": 107.09}, "sites": [["Pb", "4e", 0.1589, 0.1626, 0.4313], ["C", "4e", 0.1203, 0.7404, 0.9232], ["C", "4e", 0.269, 0.6059, 0.8708], ["N", "4e", 0.0695, 0.636, 0.9521], ["N", "4e", 0.1648, 0.5509, 0.9226], ["N", "4e", 0.2483, 0.7238, 0.8734], ["N", "4e", 0.3373, 0.6919, 0.3236], ["N", "4e", 0.3658, 0.0657, 0.2845], ["N", "4e", 0.3848, 0.5551, 0.8309], ["H", "4e", 0.2729, 0.6189, 0.2811], ["H", "4e", 0.3388, 0.0757, 0.1416], ["H", "4e", 0.4192, 0.6683, 0.4421], ["H", "4e", 0.4633, 0.1073, 0.3429], ["H", "4e", 0.445, 0.6041, 0.7643], ["S", "4e", 0.0421, 0.6249, 0.4325], ["Cl", "4e", 0.3521, 0.123, 0.8298]], "relaxed_in": "r²SCAN+rVV10", "starting_structure": "a measured one from the Crystallography Open Database"}, "ground_state": {"method": "r²SCAN+rVV10", "program": "dft", "energy_above_hull_meV_per_atom": 268, "band_gap_eV": 3.44, "band_gap_with_spin_orbit_eV": 3.11, "magnetic_order": "none"}, "notes_on_the_results": {"notes": ["With 2% less and more volume (steps of 0.02 in ln V), and the shape and atoms relaxed, the pressure changes by +0.53 and −0.47 GPa, which is a bulk modulus of 25.1 GPa. Each 1% of volume changes a by 0.29%, b by 0.39% and c by 0.26%, and the angles too.", "The r²SCAN+rVV10 gap changes by −2 meV when squeezed and by −2 meV when stretched, so dE/d ln V is 0.00 eV and dE/dP is 0.1 meV per GPa. The two sides differ, so that slope is rough.", "The least direct gap changes by −1 meV when squeezed and by −3 meV when stretched, so its dE/d ln V is −0.03 eV and its dE/dP is 1.3 meV per GPa. The two sides differ, so that slope is rough.", "A slope of under 1 eV in the volume is within the method's error, so even its sign is unsure.", "The remaining notes are on the crystal's structure and ground state.", "The ground state's band edges weren't searched for again with spin–orbit coupling, so its gap with that may be too wide."]}, "run_times": {"this_property": ["r²SCAN+rVV10 relaxation in a fixed cell, 9 runs (64 atoms, 48 k-points): from 25 s (2 steps) to 3.4 min (10 steps) on 16 vCPUs, summing to 14 min.", "r²SCAN+rVV10 single point with band energies, 3 runs (64 atoms, 12 k-points, bands at 26 k-points): 36 to 41 s each on 16 vCPUs (Intel Xeon), summing to 1.9 min.", "Together these used 4.3 vCPU-hours."]}}